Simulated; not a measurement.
{"material": "amorphous SiO₂/largely crystalline HfO₂ with an oxide layer of 50% Sc and 50% Ta, at 10.9×10¹⁴ cations/cm²", "family": "thinner and thicker dipole layers between amorphous silica and largely crystalline hafnia", "design": {"dopant": "Ta", "codopant": "Sc", "share": 50, "cations": 12}, "added_cations_1e14_per_cm2": {"Sc": 5.44, "Ta": 5.44}, "method": "Learned potentials made this structure. NEP89 quenched the two films, and PET-MAD relaxed them, and then, with every mass set to 25 u, melted the middle of the stack at 5000 K, held it at 3200 K for 4.5 ps, cooled it to 1400 K in 9 ps and then to 100 K, and relaxed it. r²SCAN at 500 eV (PAW, Γ point, dipole correction) then relaxed it for up to 12 steps, towards 0.12 eV/Å. Atoms tagged 0 stayed where the potentials put them, and those tagged 2 moved as one body. The undoped stacks' and crystalline oxides' values were calculated beforehand in the DFT code, with the same PAW files. A threshold shift is the vacuum step of a blank, which is the same stack with a layer of HfO₂, less this stack's. The blank's layer has as many cations as this one. What HSE06 adds to the blank is taken from a blank with eight. No cell was tested for whether bonds still join the silica to the hafnia.", "check_against_measurements": "At this dose the method failed its check. With La, Al and Y, mean shifts from the blank were 0.37 V off, where predicting no shift gives 0.29, though the three came out in the measured order. From the stack with no layer, which wasn't the check's zero, they were 0.20 V off. The measured values were interpolated or scaled from other doses, and the other elements and quantities are unchecked at this one. Measured with Sc alone, in other stacks: −0.05 V for a whole film of its oxide, with fixed charge taken out (Adachi et al., ECS Transactions 11(4), 157, 2007). Measured with Ta alone, in other stacks: about +0.1 V from a cap of unknown dose (Sato et al., VLSI Symposium 2008).", "limits": "There is no silicon channel, gate metal or fixed charge, and the layer was put at the interface by hand. The potentials have no explicit long-range electrostatics. PET-MAD's energies favour large dipoles more than r²SCAN's do, so it probably exaggerates differences between layers. The slab's free faces can set its gap. The melt's height is fixed by an assumed volume for each oxide, which the added thickness mostly repeats.", "note": "This is one small glass. Its step scatters from glass to glass by 0.6 to 1.2 V, depending on the layer, so only the mean of many is a prediction. A state's shares are as the DFT code divides it among the atoms, and another division would give other shares.", "zero_of_the_shifts": "The blank only adds HfO₂ to HfO₂, which should shift nothing, yet its vacuum step lies 0.41 ± 0.05 V from that of the stack with no layer, for an unknown cause. So the zero of these shifts is unsure by about that much, and those from the blank were mostly more negative than the measured ones. This layer's mean shift is negative from the blank and positive from the stack with no layer, so the calculation doesn't show which way it moves a threshold.", "threshold_shift_of_all_cells_V": {"mean": -0.111, "standard_error": 0.075, "cells": 128, "mean_from_the_stack_with_no_layer": 0.299}, "r2SCAN": {"vacuum_step_hafnia_less_silica_eV": -1.038, "slab_gap_eV": 3.653, "highest_filled_state_shares": {"O": 0.93, "Si": 0.0, "Hf": 0.06, "Ta": 0.0, "Sc": 0.01}, "lowest_empty_state_shares": {"O": 0.36, "Si": 0.0, "Hf": 0.3, "Ta": 0.33, "Sc": 0.01}, "threshold_shift_V": -0.845, "largest_force_left_eV_per_angstrom": 0.214, "dopants": {"Sc": {"effective_coordination_number": 5.31, "oxygen_bond_angstrom": 2.1, "share_of_its_oxygens_on_Si": 0.0, "share_of_its_oxygens_on_Hf": 0.76}, "Ta": {"effective_coordination_number": 5.33, "oxygen_bond_angstrom": 1.962, "share_of_its_oxygens_on_Si": 0.0, "share_of_its_oxygens_on_Hf": 0.77}}, "Si_O_Si_bridges": 46, "oxygens_on_one_Si": 4, "O_O_bonds": 0}, "structure_from_the_learned_potentials": {"cell_angstrom": [10.5, 10.5, 31.0], "elements": "O O O Si O O O Si Si Si O O O O Si O O O O O O O O O O Si Si O O O Si Si O Si O O Si O O O Si Si Si O Si O O Si O O O O O O O O Si O Si O O Si Si O Si O Si Si O Si O O O Hf O O Hf O O Hf O O O Hf O O Hf Hf Hf O O Hf Hf O O O Hf Hf O O O O O O O Hf O Hf Hf Hf O O O O O O O Hf O O Hf O O Hf O Hf O O O Hf Hf O Hf O O O O O O O O Hf Hf O O Ta O O O O Sc O Ta Sc O O Ta Ta O O O O Ta Sc Ta Sc Sc O O O O O O O O O O O O Sc", "tags": "100111011010110110000010100110101110001000001010011100100010110000110111221221111112122221112211212222122111121212221111221121111111212112222121111111111111111111111111111111111111", "positions_angstrom": [[6.967, 9.01, 18.514], [8.244, 7.063, 5.407], [1.873, 1.411, 7.226], [3.43, 3.762, 12.267], [2.302, 2.692, 12.84], [2.249, 6.342, 10.487], [1.326, 9.439, 7.495], [7.127, 6.181, 11.064], [9.896, 2.752, 9.828], [7.905, 9.722, 8.702], [7.351, 2.214, 12.41], [9.821, 8.393, 6.685], [7.983, 7.523, 11.524], [10.104, 1.703, 12.807], [4.308, 3.884, 6.616], [1.525, 0.972, 11.025], [5.887, 3.184, 10.272], [9.495, 9.501, 9.032], [7.973, 9.884, 5.492], [5.726, 4.216, 5.892], [7.394, 2.097, 5.759], [3.8, 10.243, 7.72], [5.474, 9.723, 14.818], [7.485, 3.846, 7.809], [7.386, 5.944, 9.496], [7.238, 3.66, 6.196], [0.405, 1.994, 6.976], [0.558, 3.21, 10.869], [7.311, 4.771, 11.883], [1.698, 5.361, 7.962], [5.171, 7.458, 12.613], [2.68, 9.256, 8.343], [3.393, 3.854, 10.662], [2.664, 10.377, 11.388], [8.957, 1.611, 10.494], [7.784, 0.582, 7.822], [1.443, 4.853, 6.432], [3.001, 4.612, 5.921], [4.987, 3.508, 12.664], [8.394, 4.509, 5.417], [8.338, 4.94, 8.667], [3.43, 1.327, 7.616], [1.965, 6.646, 8.901], [0.536, 7.417, 8.958], [7.373, 9.062, 11.58], [4.382, 4.26, 8.219], [9.219, 4.197, 9.734], [0.031, 8.687, 8.088], [7.431, 8.528, 7.664], [2.683, 9.531, 9.983], [10.137, 3.46, 17.8], [5.973, 8.868, 12.38], [0.649, 3.451, 6.339], [0.347, 5.81, 5.628], [7.076, 9.622, 10.074], [4.195, 2.248, 6.528], [9.213, 5.822, 5.943], [9.158, 5.789, 7.57], [6.402, 3.409, 11.821], [9.852, 1.128, 6.095], [3.57, 7.675, 12.416], [0.995, 2.135, 11.992], [8.248, 0.815, 6.268], [3.086, 7.684, 8.283], [8.273, 8.459, 6.249], [10.147, 2.132, 8.371], [2.428, 6.554, 12.073], [4.426, 3.313, 9.545], [3.798, 1.894, 9.088], [8.666, 1.301, 12.055], [1.988, 9.741, 12.737], [5.567, 6.541, 11.318], [8.988, 0.93, 23.317], [5.065, 9.767, 24.018], [2.044, 9.58, 21.439], [3.791, 2.624, 25.215], [5.264, 6.087, 23.705], [4.457, 7.964, 19.561], [9.322, 7.89, 23.008], [2.984, 4.514, 21.285], [2.302, 9.746, 17.952], [3.086, 0.642, 15.59], [6.586, 4.675, 16.424], [2.684, 7.65, 24.962], [9.229, 4.611, 19.826], [0.896, 4.3, 23.522], [5.158, 2.554, 23.675], [7.618, 0.887, 24.853], [0.227, 6.296, 23.505], [7.923, 8.416, 16.299], [6.503, 4.624, 20.338], [0.576, 2.644, 19.661], [2.444, 4.303, 24.825], [3.245, 9.605, 25.41], [8.838, 3.822, 23.142], [7.106, 6.521, 22.639], [10.326, 2.498, 23.782], [6.497, 2.536, 16.364], [5.864, 8.036, 24.507], [6.713, 5.875, 25.203], [3.651, 4.207, 23.18], [6.179, 4.273, 23.298], [4.574, 9.664, 21.583], [8.578, 9.408, 24.816], [0.99, 8.245, 24.052], [1.271, 8.609, 14.133], [4.724, 2.27, 21.63], [5.264, 5.968, 15.838], [5.972, 2.642, 20.055], [7.839, 7.509, 24.377], [5.018, 7.854, 16.625], [8.987, 2.557, 25.335], [2.239, 2.58, 21.366], [1.313, 2.633, 25.387], [1.415, 6.058, 25.266], [0.968, 0.641, 23.847], [2.048, 2.368, 17.941], [5.38, 6.072, 19.547], [4.469, 6.102, 21.418], [1.816, 7.702, 19.506], [10.076, 9.737, 23.254], [3.718, 7.677, 23.304], [1.892, 6.265, 21.722], [4.402, 0.631, 14.043], [6.002, 10.444, 25.593], [3.135, 4.172, 17.793], [9.772, 10.024, 21.241], [9.689, 7.796, 19.759], [7.197, 6.458, 18.753], [3.227, 7.928, 21.237], [8.107, 4.853, 21.572], [1.474, 0.809, 19.911], [7.75, 4.201, 24.7], [6.889, 0.668, 20.284], [6.282, 0.826, 23.289], [10.194, 2.352, 21.53], [4.191, 4.121, 19.621], [6.512, 2.64, 25.183], [9.143, 5.933, 24.713], [3.668, 0.828, 23.339], [3.869, 5.915, 25.224], [0.678, 9.43, 19.517], [2.544, 1.023, 24.986], [9.44, 1.381, 19.292], [2.287, 7.706, 15.597], [8.69, 1.16, 20.941], [4.084, 0.957, 19.591], [4.366, 5.874, 17.852], [1.62, 4.473, 19.656], [5.494, 2.021, 14.716], [1.93, 5.637, 15.24], [9.881, 5.798, 21.772], [6.263, 9.374, 16.53], [9.281, 10.155, 16.127], [3.676, 4.766, 15.663], [7.6, 2.758, 21.299], [8.576, 7.792, 18.182], [3.108, 0.85, 21.228], [7.032, 2.862, 18.318], [1.166, 6.924, 13.046], [8.294, 10.224, 12.284], [4.978, 10.41, 17.615], [10.171, 2.924, 16.024], [5.512, 9.829, 19.656], [3.249, 0.878, 17.445], [0.304, 6.076, 20.068], [8.252, 4.644, 18.088], [0.722, 4.1, 15.037], [2.928, 5.192, 12.844], [1.909, 5.736, 17.252], [8.385, 3.032, 15.622], [5.503, 6.707, 13.991], [9.928, 9.348, 17.864], [4.027, 0.497, 12.019], [9.341, 6.273, 17.433], [4.473, 2.558, 17.263], [10.061, 9.149, 14.672], [7.36, 0.551, 16.363], [0.107, 1.145, 15.953], [2.947, 7.622, 17.61]]}, "structure_after_r2SCAN": {"cell_angstrom": [10.5, 10.5, 31.0], "elements": "O O O Si O O O Si Si Si O O O O Si O O O O O O O O O O Si Si O O O Si Si O Si O O Si O O O Si Si Si O Si O O Si O O O O O O O O Si O Si O O Si Si O Si O Si Si O Si O O O Hf O O Hf O O Hf O O O Hf O O Hf Hf Hf O O Hf Hf O O O Hf Hf O O O O O O O Hf O Hf Hf Hf O O O O O O O Hf O O Hf O O Hf O Hf O O O Hf Hf O Hf O O O O O O O O Hf Hf O O Ta O O O O Sc O Ta Sc O O Ta Ta O O O O Ta Sc Ta Sc Sc O O O O O O O O O O O O Sc", "tags": "100111011010110110000010100110101110001000001010011100100010110000110111221221111112122221112211212222122111121212221111221121111111212112222121111111111111111111111111111111111111", "positions_angstrom": [[6.504, 8.624, 18.241], [8.244, 7.063, 5.407], [1.873, 1.411, 7.226], [3.34, 3.758, 12.285], [2.254, 2.614, 12.831], [2.222, 6.31, 10.464], [1.326, 9.439, 7.495], [7.124, 6.196, 11.044], [9.868, 2.74, 9.828], [7.905, 9.722, 8.702], [7.246, 2.244, 12.403], [9.821, 8.393, 6.685], [7.972, 7.535, 11.516], [9.978, 1.728, 12.844], [4.308, 3.884, 6.616], [1.31, 0.866, 11.094], [5.836, 3.233, 10.295], [9.495, 9.501, 9.032], [7.973, 9.884, 5.492], [5.726, 4.216, 5.892], [7.394, 2.097, 5.759], [3.8, 10.243, 7.72], [4.966, 9.348, 14.606], [7.485, 3.846, 7.809], [7.405, 5.955, 9.484], [7.238, 3.66, 6.196], [0.405, 1.994, 6.976], [0.518, 3.174, 10.896], [7.293, 4.798, 11.884], [1.698, 5.361, 7.962], [5.126, 7.392, 12.547], [2.68, 9.256, 8.343], [3.327, 3.822, 10.674], [2.582, 10.392, 11.304], [8.888, 1.635, 10.498], [7.784, 0.582, 7.822], [1.443, 4.853, 6.432], [3.001, 4.612, 5.921], [4.922, 3.662, 12.692], [8.394, 4.509, 5.417], [8.338, 4.94, 8.667], [3.43, 1.327, 7.616], [1.965, 6.646, 8.901], [0.536, 7.417, 8.958], [7.331, 9.057, 11.572], [4.382, 4.26, 8.219], [9.233, 4.199, 9.721], [0.031, 8.687, 8.088], [7.431, 8.528, 7.664], [2.559, 9.513, 9.954], [9.633, 3.112, 17.448], [5.932, 8.815, 12.352], [0.649, 3.451, 6.339], [0.347, 5.81, 5.628], [7.065, 9.626, 10.064], [4.195, 2.248, 6.528], [9.213, 5.822, 5.943], [9.158, 5.789, 7.57], [6.329, 3.474, 11.843], [9.852, 1.128, 6.095], [3.543, 7.636, 12.332], [0.894, 2.104, 12.034], [8.248, 0.815, 6.268], [3.086, 7.684, 8.283], [8.273, 8.459, 6.249], [10.147, 2.132, 8.371], [2.332, 6.592, 12.046], [4.384, 3.325, 9.56], [3.798, 1.894, 9.088], [8.551, 1.33, 12.053], [2.16, 9.783, 12.783], [5.556, 6.546, 11.215], [8.439, 0.502, 23.021], [4.515, 9.338, 23.722], [1.519, 9.159, 21.16], [3.242, 2.196, 24.92], [4.714, 5.659, 23.409], [3.936, 7.542, 19.253], [8.772, 7.474, 22.705], [2.464, 4.079, 20.984], [1.813, 9.331, 17.766], [2.496, -0.004, 15.337], [6.11, 4.289, 16.175], [2.135, 7.221, 24.666], [8.724, 4.145, 19.531], [0.347, 3.872, 23.226], [4.608, 2.126, 23.379], [7.069, 0.459, 24.558], [-0.323, 5.868, 23.209], [7.526, 8.105, 16.01], [5.968, 4.196, 20.062], [0.026, 2.248, 19.352], [1.895, 3.875, 24.529], [2.696, 9.176, 25.114], [8.296, 3.399, 22.854], [6.566, 6.088, 22.34], [9.776, 2.07, 23.486], [6.042, 2.133, 16.077], [5.314, 7.607, 24.211], [6.163, 5.446, 24.907], [3.101, 3.779, 22.884], [5.629, 3.844, 23.002], [4.05, 9.224, 21.288], [8.029, 8.98, 24.52], [0.44, 7.816, 23.756], [1.289, 8.702, 14.262], [4.178, 1.852, 21.329], [4.825, 5.589, 15.57], [5.441, 2.224, 19.767], [7.29, 7.08, 24.081], [4.704, 7.421, 16.423], [8.438, 2.129, 25.039], [1.699, 2.159, 21.104], [0.764, 2.205, 25.092], [0.865, 5.63, 24.97], [0.419, 0.213, 23.551], [1.545, 1.944, 17.677], [4.903, 5.663, 19.264], [3.936, 5.68, 21.104], [1.309, 7.255, 19.274], [9.526, 9.309, 22.958], [3.168, 7.249, 23.008], [1.361, 5.83, 21.464], [3.944, 0.275, 13.792], [5.452, 10.016, 25.297], [2.649, 3.745, 17.47], [9.249, 9.617, 20.936], [9.204, 7.376, 19.459], [6.739, 6.074, 18.545], [2.703, 7.496, 20.959], [7.582, 4.415, 21.274], [0.925, 0.407, 19.655], [7.201, 3.772, 24.405], [6.352, 0.263, 19.984], [5.732, 0.398, 22.993], [9.656, 1.936, 21.231], [3.666, 3.677, 19.309], [5.962, 2.211, 24.888], [8.593, 5.505, 24.417], [3.118, 0.4, 23.044], [3.32, 5.487, 24.928], [0.174, 9.009, 19.269], [1.994, 0.595, 24.69], [8.886, 1.019, 18.984], [2.045, 7.358, 15.511], [8.164, 0.753, 20.64], [3.538, 0.53, 19.302], [3.902, 5.442, 17.575], [1.084, 4.055, 19.392], [4.921, 1.736, 14.487], [1.476, 5.391, 15.002], [9.326, 5.386, 21.474], [5.818, 8.992, 16.277], [8.858, 9.81, 15.88], [3.198, 4.415, 15.387], [7.065, 2.336, 21.006], [8.098, 7.408, 17.883], [2.554, 0.437, 20.943], [6.494, 2.466, 18.032], [1.103, 7.118, 12.945], [8.196, 10.252, 12.299], [4.49, 9.994, 17.346], [9.689, 2.628, 15.663], [4.996, 9.409, 19.377], [2.745, 0.444, 17.202], [-0.203, 5.65, 19.798], [7.754, 4.243, 17.794], [0.262, 3.856, 14.744], [2.684, 5.164, 12.806], [1.428, 5.348, 17.022], [7.888, 2.688, 15.288], [5.372, 6.511, 13.863], [9.446, 8.988, 17.62], [3.978, 0.547, 11.76], [8.799, 5.879, 17.101], [3.939, 2.098, 16.951], [9.953, 8.884, 14.563], [6.899, 0.2, 16.068], [-0.362, 0.857, 15.728], [2.514, 7.171, 17.486]]}, "run_times": ["melt and quench of 2 cells with the learned potential PET-MAD, 64 runs (180 atoms): 2,666 to 7,675 s each on 4 vCPUs (AMD EPYC, Intel Xeon).", "r²SCAN relaxation, 128 runs (180 atoms): 144 to 955 s each on 16 vCPUs (AMD EPYC, Intel Xeon).", "HSE06 single point, 4 runs (180 atoms): 532 to 933 s each on 16 vCPUs (AMD EPYC)."]}